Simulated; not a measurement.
{"formula": "Si5O(PO4)6", "space_group": "R-3", "property": "point defect", "of": {"defect": "Nb on Si's site", "site": ["Si", "6c", 0, 0, 0.1799]}, "method": {"name": "r²SCAN supercell at one k-point, searched from several starting structures in PBEsol, relaxed in VASP, given its energies by single points in our DFT code, corrected for its size, and set against HSE06's band edges", "program": "VASP 6.6.1 for the supercells' structures, with our DFT code for their energies, our DFT code for the band edges and the permittivity, and pydefect 0.10.1 for the correction", "known_error": "Twenty donors' levels were 0.15 eV from measured ones on average, but the seven deeper than 0.1 eV were 0.4 off and the worst 1.4; formation energies were 0.5 eV off for Schottky and Frenkel pairs, nearly all in halides, and a like calculation of neutral oxygen vacancies was 0.8 eV off. All those tests but the oxygen vacancies' had VASP's energies for the supercells, and not our DFT code's. The cells weren't relaxed again in our DFT code, which would usually change the energies only slightly. A capture's relaxation and emission peak are more sensitive to that."}, "notes": ["Where Nb has a partly filled d or f shell, its levels are less sure, since r²SCAN misplaces such a shell.", "The remaining notes are on the crystal's structure and ground state.", "The gap in r²SCAN is typically 20 to 30% too narrow, by our tests."], "caution": "Some of these results are doubtful; see the notes after them.", "structure": {"cell": {"a": 7.868, "c": 24.196}, "sites": [["Si", "3a", 0, 0, 0], ["Si", "6c", 0, 0, 0.1799], ["Si", "6c", 0, 0, 0.4342], ["P", "18f", 0.0191, 0.2856, 0.9075], ["O", "3b", 0, 0, 0.5], ["O", "18f", 0.0206, 0.8188, 0.4101], ["O", "18f", 0.0647, 0.2092, 0.9593], ["O", "18f", 0.0804, 0.8742, 0.7783], ["O", "18f", 0.0828, 0.87, 0.1374]], "relaxed_in": "r²SCAN", "starting_structure": "a calculated one from the Materials Project"}, "values": {"host_band_gap_eV": 7.84, "stable_charges": [1, 0, -1, -2, -3], "transition_levels": [{"charges": "+1/0", "above_valence_band_eV": 4.2, "below_conduction_band_eV": 3.64}, {"charges": "0/-1", "above_valence_band_eV": 5.77, "below_conduction_band_eV": 2.07}, {"charges": "-1/-2", "above_valence_band_eV": 5.94, "below_conduction_band_eV": 1.9}, {"charges": "-2/-3", "above_valence_band_eV": 6.43, "below_conduction_band_eV": 1.42}], "formation_energy_with_fermi_level_at_valence_band_top_eV": {"+1": -2.56, "0": 1.65, "-1": 7.42, "-2": 13.36, "-3": null}, "formation_energy_with_fermi_level_in_mid_gap_eV": 1.37, "growth_for_these_energies": {"favours_the_defect": "most", "chemical_potentials_from_elements_at_0_K_eV": {"Nb": -2.73, "Si": -2.61}, "in_equilibrium_with": ["elemental P", "solid NbO(PO₄) from the Materials Project"]}, "unpaired_electrons": {"+1": 0, "0": 1, "-1": 2, "-2": 1, "-3": 2}, "capture_of_a_carrier": {"charge_before": 0, "captures": "hole", "zero_phonon_line_eV": 4.2, "relaxation_energy_eV": 1.04, "mean_phonon_energy_meV": 114, "huang_rhys_factor": 9.1, "classical_barrier_to_nonradiative_capture_eV": 2.41, "emission_peak_if_radiative_eV": 3.16, "emission_width_at_300_K_eV": 0.82}}, "ground_state": {"method": "r²SCAN", "program": "our DFT code", "energy_above_hull_meV_per_atom": 0, "magnetic_order": "none"}, "notes_on_the_results": {"notes": ["Charges from +1 to −3 were calculated, in a supercell of 108 atoms whose images lie 9.3 Å apart. There, at one mean-value k-point, away from Γ, VASP relaxed 27 defect structures with PBEsol, and then, with r²SCAN, the best at each charge that the defect held. A relaxation stops, often at its first step in the second functional, once it is predicted to gain under 4 meV more in the first or 8 meV in the second, and that gain is counted. One that runs out of steps may have up to 50 meV left. The size correction (after Kumagai and Oba) uses a static permittivity of 5.0 to 5.4 by axis. Of three sites it is on the one that is lowest at a charge of +1, by 0.05 and 0.88 eV in PBEsol. Its other charges were started only there, and on another site its levels may differ.", "Aligned by the mean electrostatic potential, HSE06's valence-band top lies 0.90 eV below r²SCAN's, and its conduction-band bottom 0.26 eV above r²SCAN's, whose gap is 6.69 eV with the supercell's settings. Unless it is said below, a deep level stays put while those edges move, so its depth changes by that edge's shift.", "The formation energies and levels are from single points in our DFT code with r²SCAN, at the same k-point, on the structures that VASP relaxed: the perfect cell's and the defect's at charges of +1, 0, −1, −2 and −3. The elements' energies are our DFT code's too, as the chemical potentials are. The structures, the spins, the orbitals that decide which states count and the relaxation that follows a capture are VASP's. So are r²SCAN's own gap and band edges above, and the energy by which the perfect crystal traps a carrier, which therefore compares only roughly with the energies here.", "At a charge of +1, it has 6 O at 1.92 to 2.02 Å, where Si had 6 O at 1.74 to 1.79 Å. At a charge of 0, with one unpaired electron and 93% of the atoms' spin on one Nb, it has 6 O at 1.97 to 2.08 Å, where Si had 6 O at 1.74 to 1.79 Å. At a charge of −1, with two unpaired electrons and 94% of the atoms' spin on one Nb, it has 6 O at 2.04 to 2.15 Å, where Si had 6 O at 1.74 to 1.79 Å. At a charge of −2, with one unpaired electron and 89% of the atoms' spin on one Nb, it has 5 O at 1.94 to 2.20 Å, where Si had 6 O at 1.74 to 1.79 Å (of which 1 O is now 2.55 Å away), and lies 0.5 Å off the site, and one O atom has moved 1.9 Å away from the defect's site. At a charge of −3, with two unpaired electrons and 92% of the atoms' spin on one Nb, it has 5 O at 2.03 to 2.24 Å, where Si had 6 O at 1.74 to 1.79 Å (of which 1 O is now 2.58 Å away), and lies 0.6 Å off the site, and one O atom has moved 1.9 Å away from the defect's site.", "At a charge of 0 the defect can capture a hole from the valence-band top, which frees 4.20 eV. The atoms then move, by 1.9 amu^½ Å in mass-weighted distance, and give 1.04 eV to phonons, so the emission peaks at 3.16 eV. Of that relaxation, 0.39 eV is the correction for the cell's size, mostly for the ions' polarisation beyond it. The motion and its forces are only those within the cell. By the forces that set off that motion, the phonons' mean energy is 114 meV, and so the Huang–Rhys factor is 9.1. That makes the band 0.81 eV wide at half its height in the cold, and 0.82 eV at 300 K. The two states' parabolas cross 2.4 eV up, which is the classical barrier to capture without light. Any error in HSE06's gap passes into these energies. Stiff modes rule the phonons' mean energy, so the Huang–Rhys factor is a lower bound. This isn't the light of a transition within Nb's own d or f shells, which wasn't calculated. The hole is taken from its band's edge, though by this method it first traps itself in this crystal, by 0.84 eV, which would lower the zero-phonon line by as much. In our tests in GaN, this method's emission peaks were 0.15 to 0.9 eV too low.", "O₂ is taken as no richer than at 1000 K and 1 bar, and all else is at 0 K. With the Fermi level less than 2.56 eV above the valence-band top, or near enough to the conduction-band bottom, its energy is below zero, so it would form until it had pushed the Fermi level back.", "The size correction reaches 2.2 eV, so the energy at a charge of −3 is less sure. By this method, the last electron at a charge of −3 is bound hardly more deeply, if at all, than one that traps itself in the perfect crystal, which gains 1.28 eV with its self-interaction avoided. So it may belong or pass to the host, and that charge may not be stable. The charge −1 is stable by only 0.08 eV, which is within this method's error, so it may not be stable at all. Each charge's spin was chosen at a k-point that splits degenerate levels, and in PBEsol unless another came close there, so a higher one may be the true one. Only the nearest neighbours are listed, so longer bonds may be left out. HSE06 often makes so wide a gap too narrow, by a few tenths of an eV or, in the widest, by over 2 eV, so levels may lie further from one edge or both than is given, and one just inside the true gap may be missed. The edges' error also passes into the formation energies of charged states, and of those with a shallow or localised carrier.", "At one or more charges, the potentials at the distant atoms, on which the correction for the supercell's size is aligned, disagree among themselves. So that correction is unusually uncertain there, and the values that it's likeliest to spoil aren't given."]}, "run_times": {"this_property": ["Our DFT code, r²SCAN single point (36 atoms, 25 k-points): 10 s on 4 vCPUs (AMD EPYC).", "Our DFT code, HSE06 single point with band energies (36 atoms, 16 k-points, bands at 1 k-point): 66 s on 16 vCPUs (AMD EPYC).", "Our DFT code, r²SCAN single point with band energies (36 atoms, 4×4×4 k-mesh, bands at 4 k-points): 8 s on 16 vCPUs (AMD EPYC).", "Our DFT code, r²SCAN DFPT Γ-point phonons, permittivity and Born charges with their ground state (36 atoms, 25 k-points, further k-points of its own for the field's response): 82 s on 16 vCPUs (AMD EPYC).", "pydefect, finite-size charge corrections, 31 runs: 2 to 3 s each on 4 vCPUs (AMD EPYC), summing to 79 s.", "Our DFT code, r²SCAN single point, 6 runs (108 atoms, 1 k-point): from 14 s to 2.6 min (spin-polarised, charged cell) on 4 vCPUs (Intel Xeon), summing to 8.9 min.", "Its runs, timed or not, include those on the perfect crystal, and any on an element, but not those behind its hull of competing phases."]}}